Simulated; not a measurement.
{"formula": "Ba5B4O10F2", "space_group": "C2/c", "property": "spin–orbit splittings at the band edges", "method": {"name": "r²SCAN with spin–orbit coupling", "program": "dft", "known_error": "In our tests on 11 semiconductors with no atom heavier than tellurium, r²SCAN's split-off energies were typically 5% under the measured ones (in Carrier and Wei, arXiv:cond-mat/0403409), while its gaps are usually too narrow, and its spin splittings have had only one test against measurement (Sakano et al., arXiv:1205.3005)."}, "notes": ["The bands, and so the gap, were made self-consistent with spin–orbit coupling, with no atom moved.", "The crystal has an inversion, which with time reversal keeps every level twofold, so no band's spins are split.", "Coordinates of k are in the reciprocal axes of the conventional cell.", "The remaining notes are on the crystal's structure and ground state.", "The gap in r²SCAN is typically 20 to 30% too narrow, by our tests."], "structure": {"cell": {"a": 20.719, "b": 7.129, "c": 8.594, "beta": 95.05}, "sites": [["Ba", "4e", 0, 0.0537, 0.25], ["Ba", "8f", 0.0851, 0.3838, 0.607], ["Ba", "8f", 0.1998, 0.1127, 0.3065], ["B", "8f", 0.0943, 0.1828, 0.994], ["B", "8f", 0.1882, 0.3685, 0.9155], ["O", "8f", 0.0417, 0.2681, 0.9186], ["O", "8f", 0.0958, -0.0008, 0.54], ["O", "8f", 0.1503, 0.2983, 0.0346], ["O", "8f", 0.187, 0.2637, 0.7833], ["O", "8f", 0.2204, 0.469, 0.4414], ["F", "8f", 0.0805, 0.3235, 0.3033]], "relaxed_in": "r²SCAN", "starting_structure": "a measured one from the Crystallography Open Database"}, "values": {"r²SCAN_gap_without_the_coupling_eV": 5.29, "r²SCAN_gap_with_the_coupling_eV": 5.29, "valence_top_at": "zone-boundary point k = (1, 0, 0)", "conduction_bottom_at": "Γ", "valence_spin_splitting_meV": 0, "valence_spin_splitting_coefficient_α_eV_Å": 0, "conduction_spin_splitting_meV": 0, "conduction_spin_splitting_coefficient_α_eV_Å": 0}, "ground_state": {"method": "r²SCAN", "program": "dft", "energy_above_hull_meV_per_atom": 0, "magnetic_order": "none"}, "notes_on_the_results": {"notes": ["Without the coupling, neither edge is a threefold level that lies clear of the other bands, so no split-off energy is given."]}, "run_times": {"this_property": ["r²SCAN+SOC single point with band energies (42 atoms, 16 k-points, with a search for the band edges over many further k-points): 60 s on 16 vCPUs (AMD EPYC)."]}}